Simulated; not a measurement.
{"formula": "Ag3Co(CN)6", "space_group": "P-31m", "property": "electronic permittivity and Born charges", "method": {"name": "HSE06 perturbation theory, with the ions held, on the structure from r²SCAN", "program": "dft", "known_error": "In our tests of HSE06 on 19 crystals without moments, the electronic permittivity was typically 2% from the measured one, and at worst 35% too low."}, "notes": ["The indices and the reflectance, at normal incidence, hold well below the gap and above the vibrations, and the polarisability is by Clausius and Mossotti's relation. A single permittivity is a mean over directions, and the single index and the reflectance follow from the mean electronic permittivity. The principal indices are listed lowest first, and the birefringence is their spread.", "Tensors have x along a and y in the plane of a and b, and a Born tensor is that of the atom at its site's listed position, with a row for each direction of the field.", "The structure's stability wasn't tested in HSE06.", "The remaining notes are on the crystal's structure and ground state.", "The gap in r²SCAN is typically 20 to 30% too narrow, by our tests."], "caution": "The crystal's structure or ground state is in some doubt; see the notes after the results.", "values": {"electronic_permittivity": 3.01, "refractive_index": 1.73, "principal_refractive_indices": [1.693, 1.693, 1.811], "birefringence": 0.118, "reflectance_below_the_gap": 0.072, "electronic_polarisability_Å3_per_formula_unit": 27.2, "electronic_permittivity_tensor": [[2.87, 0, 0], [0, 2.87, 0], [0, 0, 3.28]], "born_charges_e": [{"site": "Ag", "mean": 0.95, "tensor": [[1.0, 0, -0.07], [0, 0.81, 0], [-0.07, 0, 1.03]]}, {"site": "Co", "mean": -0.77, "tensor": [[-0.77, 0, 0], [0, -0.77, 0], [0, 0, -0.78]]}, {"site": "C", "mean": 0.56, "tensor": [[0.72, 0, -0.34], [0, 0.29, 0], [-0.37, 0, 0.66]]}, {"site": "N", "mean": -0.9, "tensor": [[-1.06, 0, 0.57], [0, -0.6, 0], [0.57, 0, -1.04]]}]}, "structure": {"cell": {"a": 6.658, "c": 7.411}, "sites": [["Ag", "3f", 0.5, 0, 0], ["Co", "1b", 0, 0, 0.5], ["C", "6k", 0.2218, 0, 0.3462], ["N", "6k", 0.3455, 0, 0.2366]], "relaxed_in": "r²SCAN", "starting_structure": "a calculated one from the Materials Project"}, "ground_state": {"method": "r²SCAN", "program": "dft", "energy_above_hull_meV_per_atom": 370, "magnetic_order": "none"}, "notes_on_the_results": {"notes": ["The remaining notes are on the crystal's structure and ground state.", "The crystal's relaxation moved far from the starting structure."]}, "run_times": {"this_property": ["HSE06 single point (16 atoms, 12 k-points): 11 s on 16 vCPUs (Intel Xeon).", "HSE06 DFPT permittivity and Born charges with their ground state (16 atoms, 12 k-points, further k-points of its own for the field's response): 28 s on 16 vCPUs (AMD EPYC).", "Together these used 10 vCPU-minutes."]}}